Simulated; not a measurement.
{"formula": "Na5Cr3F14", "space_group": "P2_1/c", "property": "magnetic ground state among collinear orders", "method": {"name": "r²SCAN+U (U = 1 eV on Cr)", "program": "dft", "known_error": "On oxides and halides with a U in our tests, it told rightly whether a magnet has a net moment or is an antiferromagnet in 158 of 184, missed measured ordered moments by 0.3 μB on average, and gave an order to 10 of 11 that really have none. Its competing phases and elements may have used any of our builds. Put on one zero, their energies agreed within 0.13 meV per atom in nine of ten, but about one magnetic run in fifty ended in another state."}, "notes": ["The moments are spins alone, and a site's is that within a sphere whose radius is about 0.4 of its atom's shortest bond.", "A label such as Cr1 counts that element's sites, in the structure's order.", "In our tests on five chlorides and bromides, the gap in r²SCAN with a U was up to 1.5 eV too narrow. We have tested no fluoride, whose gap may be several eV too narrow."], "caution": "Some of these results are doubtful; see the notes after them.", "structure": {"cell": {"a": 7.242, "b": 7.169, "c": 12.626, "beta": 124.38}, "sites": [["Na", "2a", 0, 0, 0], ["Na", "4e", 0.0101, 0.2314, 0.7361], ["Na", "4e", 0.4903, 0.6907, 0.2498], ["Cr", "2b", 0.5, 0, 0], ["Cr", "2c", 0, 0, 0.5], ["Cr", "2d", 0.5, 0, 0.5], ["F", "4e", 0.1052, 0.6601, 0.1431], ["F", "4e", 0.1491, 0.2097, 0.6086], ["F", "4e", 0.1819, 0.5038, 0.3842], ["F", "4e", 0.255, 0.5847, 0.0035], ["F", "4e", 0.3028, 0.0522, 0.3234], ["F", "4e", 0.4554, 0.5674, 0.63], ["F", "4e", 0.4811, 0.2478, 0.5495]], "relaxed_in": "r²SCAN+U (U = 1 eV on Cr)", "starting_structure": "a measured one from the Crystallography Open Database"}, "values": {"magnetic_order": "antiferromagnetic", "kind_of_order_is_decided_in_this_method": false, "net_moment_μB_per_formula_unit": 0.0, "site_moments_μB": {"Cr1": [2.4, -2.4], "Cr2": [2.39, -2.39], "Cr3": [2.37, -2.37]}, "list_of_orders": [{"order": "spins opposed in all of the Cr1–Cr3 pairs at 3.58 Å, all of the Cr2–Cr3 pairs at 3.62 Å, half of the Cr1–Cr2 pairs at 5.21 Å and half of the Cr2–Cr3 pairs at 6.32 Å", "energy_meV_per_magnetic_atom": -0.9}, {"order": "the ground state's order (spins opposed in all of the Cr1–Cr3 pairs at 3.58 Å, all of the Cr2–Cr3 pairs at 3.62 Å, all of the Cr1–Cr2 pairs at 5.21 Å and none of the Cr2–Cr3 pairs at 6.32 Å)", "energy_meV_per_magnetic_atom": -0.9}, {"order": "spins opposed in all of the Cr1–Cr3 pairs at 3.58 Å, all of the Cr2–Cr3 pairs at 3.62 Å, none of the Cr1–Cr2 pairs at 5.21 Å and all of the Cr2–Cr3 pairs at 6.32 Å", "energy_meV_per_magnetic_atom": -0.9}, {"order": "parallel spins", "energy_meV_per_magnetic_atom": 0}]}, "measured": ["Measured on Na5Cr3F14 (α): saturation moment per atom 0.135 μB (powder, extrapolated to 0 K)."], "ground_state": {"method": "r²SCAN+U", "program": "dft", "energy_above_hull_meV_per_atom": 6}, "notes_on_the_results": {"notes": ["By their coarse meshes of k-points, the list's energies can be several meV off.", "The lowest orders that were compared lie within 1 meV per magnetic atom of each other, so in this method the crystal would order only below about 10 K, if at all, unless other pairs of spins couple more strongly.", "The magnetic order is undecided, since the lowest states are too close to rank with confidence. One of them has a net moment of 3.0 μB per formula unit, and the values are for another. Spins are opposed in all of the Cr1–Cr3 pairs at 3.58 Å and in all of the Cr2–Cr3 pairs at 3.62 Å. The spins form alternating (110) layers, 2.3 Å apart. The pairs that F bridges at over 140° are Cr–F–Cr at 3.62 Å (143°), all opposed.", "This is the lowest state found from 45 collinear starts. The list's distances and energies, per Cr, are from rougher runs with fewer k-points, on the structure relaxed from parallel spins. With the full k-points, and relaxed only where that promised a gain, this state lies 0.9 meV per Cr below parallel spins. Relaxing this order promised next to no gain, so its structure is the one to which the parallel start relaxed. The gap depends on the order: in r²SCAN+U and on the same k-points, another state, with a net moment of 3.0 μB per formula unit, has a gap that is 0.06 eV narrower. In the rougher runs, an opposed order at −0.4 meV per Cr has a gap in r²SCAN+U that is 0.31 eV wider than parallel spins'. The list leaves out further states, from −0.8 up."]}}